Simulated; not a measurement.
{"formula": "Li2CrPoO6", "space_group": "R3", "property": "electric field gradients and quadrupole couplings", "method": {"name": "r²SCAN", "program": "dft", "known_error": "In our tests on 74 crystals, 83 quadrupole couplings of various elements lay typically 10% from the measured ones, and within 25% four times in five, though small ones can be far off."}, "notes": ["The gradients are for atoms at rest. Vzz is the tensor's principal value of largest size. A coupling is the size of eQVzz/h, for the isotope's tabulated quadrupole moment Q (Stone, IAEA, INDC(NDS)-0833, 2021). A site's number counts its element's sites in the structure's order.", "Spin–orbit coupling is left out, which can move the gradients at and beside Po. In our tests it moved some heavy elements' by next to nothing, and Bi's in Bi₂Se₃ by over half.", "We haven't compared a gradient at Po with measurement, so the known error doesn't cover it.", "The remaining notes are on the crystal's structure and ground state.", "Nearly all the compounds of Po from which the hull is built are copies of like elements' compounds, so a missing competing phase is likelier than usual."], "caution": "The crystal's structure or ground state is in some doubt; see the notes after the results.", "values": {"sites": {"Li1": {"Vzz_1e21_V_per_m2": -0.098, "asymmetry": 0.0, "Vzz_axis": "along c", "isotope": "7Li", "quadrupole_coupling_size_MHz": 0.095, "highest_NQR_line_MHz": 0.048}, "Li2": {"Vzz_1e21_V_per_m2": 0.177, "asymmetry": 0.0, "Vzz_axis": "along c", "isotope": "7Li", "quadrupole_coupling_size_MHz": 0.172, "highest_NQR_line_MHz": 0.086}, "Cr": {"Vzz_1e21_V_per_m2": 4.42, "asymmetry": 0.0, "isotope": "53Cr", "quadrupole_coupling_size_MHz": 16.0, "highest_NQR_line_MHz": 8.01}, "Po": {"Vzz_1e21_V_per_m2": -32.7, "asymmetry": 0.0}, "O1": {"Vzz_1e21_V_per_m2": 4.34, "asymmetry": 0.25, "isotope": "17O", "quadrupole_coupling_size_MHz": 2.69, "highest_NQR_line_MHz": 0.796}, "O2": {"Vzz_1e21_V_per_m2": 10.0, "asymmetry": 0.43, "isotope": "17O", "quadrupole_coupling_size_MHz": 6.2, "highest_NQR_line_MHz": 1.8}}}, "structure": {"cell": {"a": 5.175, "c": 14.423}, "sites": [["Li", "3a", 0, 0, 0], ["Li", "3a", 0, 0, 0.4781], ["Cr", "3a", 0, 0, 0.2015], ["Po", "3a", 0, 0, 0.7089], ["O", "9b", -0.0065, 0.287, 0.2486], ["O", "9b", 0.0414, 0.6633, 0.7652]], "relaxed_in": "r²SCAN", "starting_structure": "a guess, made by putting other elements into another crystal's structure, with its cell estimated from like compounds, by learned potentials and a fit to DFT's volumes"}, "ground_state": {"method": "r²SCAN", "program": "dft", "energy_above_hull_meV_per_atom": 177, "magnetic_order": "none", "kind_of_order_is_decided_in_this_method": false}, "notes_on_the_results": {"notes": ["The remaining notes are on the crystal's structure and ground state.", "The crystal's relaxation moved far from the starting structure.", "A rougher run with a net moment of 1 μB held in the primitive cell lay 33 meV per atom lower, so a state with moments probably lies lower.", "Spin–orbit coupling narrows the gap in r²SCAN little, if at all. In our tests on such compounds of Pb, Bi or Po, that gap was typically 20 to 30% narrower than HSE06's, which may itself be too wide."]}, "run_times": {"this_property": ["r²SCAN single point with electric field gradients (10 atoms, 7×7×7 k-mesh): 33 s on 4 vCPUs (Intel Xeon)."]}}